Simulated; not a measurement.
{"formula": "ThCrB4", "space_group": "Pbam", "property": "magnetocrystalline anisotropy and orbital moments", "method": {"name": "r²SCAN with spin–orbit coupling, in the projected form, by second variation, summed by tetrahedra, without the spins' canting", "program": "dft", "known_error": "On 20 ferromagnetic metals in our tests, given their measured structures and orders, it had the measured easy direction for 16 and the anisotropy constant within a factor of two for 10, but another order can reverse its sign. r²SCAN has no unique form for spins that can tilt. On 60 random magnets with small cells, in the DFT code but with smearing, older PAW data and coarser k-meshes, the spin–orbit part in its multicollinear form, which we trust less, differed from the projected form's by a median of 21%, and had the other sign for 6."}, "notes": ["The anisotropy is for 0 K, and includes the dipolar energy. We haven't tested the orbital moments against measurements.", "The remaining notes are on the crystal's structure and ground state.", "r²SCAN can give a metal moments that are too large, or that the real one lacks, and can choose the wrong order."], "caution": "Some of these results are doubtful; see the notes after them.", "structure": {"cell": {"a": 6.061, "b": 11.749, "c": 3.621}, "sites": [["Th", "4g", 0.1245, 0.1506, 0], ["Cr", "4g", 0.1287, 0.4135, 0], ["B", "4h", 0.0247, 0.6872, 0.5], ["B", "4h", 0.1104, 0.5445, 0.5], ["B", "4h", 0.1425, 0.967, 0.5], ["B", "4h", 0.2217, 0.8174, 0.5]], "relaxed_in": "r²SCAN", "starting_structure": "a measured one from the Crystallography Open Database"}, "values": {"anisotropy_constant_MJ_per_m3": 0.01, "anisotropy_energy_meV_per_magnetic_atom": 0.0042, "hard_axis": "c", "direction_is_clear_of_the_k_point_error": false, "orbital_moments_μB": {"spins along b": {"Th": -0.004, "Cr": -0.028}, "spins along a": {"Th": -0.004, "Cr": -0.028}}}, "ground_state": {"method": "r²SCAN", "program": "dft", "energy_above_hull_meV_per_atom": 0, "magnetic_order": "antiferromagnetic"}, "notes_on_the_results": {"notes": ["In the calculated order, spins are parallel out to 4.44 Å, and opposed in all of the Cr–Cr pairs at 4.89 Å and in none at 4.94 Å. The real crystal's pattern can be another.", "Spin–orbit coupling is added to the collinear state by second variation. In r²SCAN the spin moments within atomic spheres are Cr ±1.47 μB.", "The easiest direction comes out as b. Spins along a cost 0.0042 meV per magnetic atom more, and along c, the hardest, 0.3321. The barrier between the first two is K = 0.010 MJ/m³, to within about 0.020 from the k-points and how they are summed. K is too near its error, so which direction is easier isn't settled.", "In meV per magnetic atom, the energy along a less that along b is made of −0.0062 from spin–orbit coupling in second variation with smearing, +0.0148 from removing the smearing and −0.0044 from the dipolar fields between the atoms (without a sample's shape). Half the change in each element's spin–orbit energy is Th +0.0246, Cr −0.0333, B −0.0004. That splits what two elements cause together equally between them, and would add up to the first part if second order were exact. The shares leave out what removing the smearing adds, so they are at best a rough guide to which element causes the anisotropy.", "Orbital moments are means over a site's atoms, projected on orthogonalised (Löwdin) atomic orbitals, in second variation, and positive where parallel to the atom's spin.", "The elements' parts nearly cancel, so second variation may be far off a self-consistent result.", "The dipolar part is summed over the spin density of the run without spin–orbit coupling. It leaves out each atom's field on itself, taking an atom to be all the points that lie nearest to it. With touching spheres as the atoms, it would be −0.0047 meV per magnetic atom, in place of −0.0044.", "In its projected form, r²SCAN sees the spin density only along the direction that is being tested, so a tilt of the spins away from that direction has no exchange field. Symmetry lets the spins cant when they lie along some of these directions. The projected form leaves out the energy of that canting, which can exceed the whole anisotropy, and reverse its sign.", "The finest k-mesh has 1,296 points. The directions' energies are summed on it by tetrahedra, which have no smearing but converge more slowly with the k-mesh. The density, the spin and orbital moments and the elements' shares have a Gaussian smearing of 0.1 eV. The PAW data and the cutoff, of 528 eV, are the defaults of the DFT code.", "The remaining notes are on the crystal's structure and ground state.", "An estimate puts this formula's other structure higher. It rests on a stored DFT result in the DFT code's r²SCAN."]}, "run_times": {"this_property": ["r²SCAN single point (24 atoms, 162 k-points, spin-polarised): 36 s on 8 vCPUs (Intel Xeon).", "NumPy and SciPy, dipolar sum over the spin density: 10 s on 8 vCPUs (Intel Xeon).", "r²SCAN single point with force-theorem magnetic anisotropy, continued from the converged state (24 atoms, 162 k-points, 1,296-point k-mesh for the non-self-consistent bands, spin-polarised): 6.4 min on 8 vCPUs (Intel Xeon).", "Together these used 57 vCPU-minutes."]}}